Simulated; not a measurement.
{"formula": "PdIn", "space_group": "Pm-3m", "property": "sound speeds, the Debye temperature, and rough estimates of the thermal conductivity", "method": {"name": "Christoffel's equation for sound, starting from the crystal as relaxed in RPBE", "program": "dft", "run_in": "RPBE", "by_quantity": ["Debye temperature, longitudinal speed of sound, transverse speed of sound: RPBE, from the elastic constants"], "in_general": "The elastic constants, from strained cells in the ground state's own method, give the speeds and the Debye temperature. Cahill's model gives the conductivity of a glass, and Slack's formula a rough one for the crystal, with no scattering calculated and the anharmonicity guessed from Poisson's ratio. In our test on 51 measured crystals, with r²SCAN's elastic constants, Slack's was typically off by a factor of 2.6, either way. The ground state's own program gives the stresses. Our own scripts fit the elastic constants to them, and apply the published formulas."}, "values": {"longitudinal_sound_speed_of_a_polycrystal_in_km/s": 3.62, "shear_sound_speed_of_a_polycrystal_in_km/s": 1.59, "Debye_mean_of_the_sound_speeds_in_km/s": 1.77, "highest_sound_speed_in_any_direction_in_km/s": 3.84, "lowest_sound_speed_in_any_direction_in_km/s": 1.19, "acoustic_impedance_of_a_polycrystal_in_MRayl": 35.7, "Debye_temperature_from_the_elastic_constants_in_K": 199, "least_lattice_thermal_conductivity_at_300_K_by_Cahill's_model_in_W/(m_K)": 0.51, "lattice_thermal_conductivity_at_300_K_by_Slack's_formula_in_W/(m_K)": null}, "structure": {"cell": {"a": 3.34}, "sites": [["Pd", "1a", 0, 0, 0], ["In", "1b", 0.5, 0.5, 0.5]], "relaxed_in": "RPBE", "starting_structure": "a calculated one from the Materials Project"}, "notes_on_the_results": {"notes": ["Sound, from the elastic constants by the DFT code's RPBE: in a polycrystal 3.62 km/s lengthwise and 1.59 in shear, from a bulk modulus of 96.4 GPa, a shear modulus of 24.9 GPa and a density of 9.86 g/cm³. Its acoustic impedance is 35.7 MRayl.", "The three waves' speeds in km/s are 3.42, 1.93 and 1.93 along a. Over all directions they range from 1.19 to 3.84.", "Debye temperature: 199 K, from a mean speed of 1.77 km/s, which is over the single crystal's directions and weights the slowest waves most.", "Cahill's model gives 0.51 W/(m K) at 300 K for the conductivity that its lattice would have as a glass, which is roughly the least that it could have.", "In RPBE it is a metal, whose electrons carry and scatter heat, so Slack's estimate is left out."]}, "run_times": {"this_calculation": ["RPBE relaxation in a fixed cell for the elastic constants, 2 runs (2 atoms, 24×24×24 k-mesh, 1 step): 5 to 9 s each on 16 vCPUs."]}}